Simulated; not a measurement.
{"formula": "CuSCN", "space_group": "Pbca", "property": "relaxed structure and ground state", "method": {"name": "OFR2", "program": "VASP 6.6.1", "in_general": "The crystal is relaxed with density functional theory in VASP, a plane-wave PAW code, using OFR2, a meta-GGA functional that takes the density's Laplacian in place of the orbitals' kinetic energy, with spin. DFT starts from a learned potential's guess (PET-MAD or PET-OMat) where that lies near the starting structure, and from the starting structure too where the guess goes far. A few collinear magnetic orders are tried wherever a moment survives, and the relaxation keeps the starting symmetry unless such an order lowers it. All this is at 0 K, for perfectly ordered crystals, without zero-point energy, spin–orbit coupling, a Hubbard U or long-range dispersion forces. VASP gives the energies, forces and stresses, and our own optimiser moves the atoms and the cell, with the stress corrected for the finite cutoff. In our tests 14 of 17 magnets with up to four atoms gave a result, for 4 to 38 core-hours each, and most larger ones hadn't after three hours on 16 CPUs. Its stress missed its energy's slope by enough to move the volumes of elemental H, Mn and Fe by 4 to 5%, and its forces on Zr were noisy by up to 0.08 eV/Å. Two elements that it doesn't take here converged in it to energies that seem too low by over 0.1 eV per atom, and a compound could do the same.", "caveats": ["In our tests this functional took one or more elements, which it isn't run on, to energies that seem too low by over 0.1 eV per atom. A compound could do the same."]}, "values": {"volume_Å3_per_atom": 15.86, "density_g_per_cm3": 3.18, "formation_energy_eV_per_atom": 0.176, "band_gap_eV": 2.36, "least_direct_gap_eV": 2.37, "magnetic_order": "none"}, "structure": {"cell": {"a": 6.523, "b": 10.942, "c": 7.112}, "sites": [["Cu", "8c", 0.1366, 0.1853, 0.1519], ["C", "8c", 0.1403, 0.5765, 0.7935], ["N", "8c", 0.1174, 0.0217, 0.2298], ["S", "8c", 0.1753, 0.7168, 0.8811]], "relaxed_in": "OFR2", "starting_structure": "a calculated one from the Materials Project", "before_relaxation": {"space_group": "Pbca", "cell": {"a": 6.659, "b": 11.005, "c": 7.223}, "sites": [["Cu", "8c", 0.1363, 0.1841, 0.1561], ["C", "8c", 0.1397, 0.5782, 0.7954], ["N", "8c", 0.118, 0.0194, 0.2319], ["S", "8c", 0.1738, 0.7165, 0.8825]]}}, "notes_on_the_results": {"notes": ["Relaxed CuSCN: space group Pbca, 32 atoms in the primitive cell, 15.86 Å³ per atom, 3.18 g/cm³", "Neighbours: Cu has 1 N at 1.88 Å and 3 S (1 at 2.30 and 2 at 2.31 Å) [CuNS₃ tetrahedron, angles 104 to 115°]. C has 1 N at 1.18 Å and 1 S at 1.67 Å (N–C–S 179°). N has 1 C at 1.18 Å and 1 Cu at 1.88 Å (C–N–Cu 168°). S has 1 C at 1.67 Å and 3 Cu (1 at 2.30 and 2 at 2.31 Å). The shortest Cu–Cu distance is 3.55 Å.", "Formation energy: 0.176 eV per atom, from fcc Cu (space group Fm-3m), graphite (space group P6_3/mmc), N₂ molecules and orthorhombic S₈ (space group Fddd).", "Magnetism: no moments survive from a start with parallel spins.", "Band gap (OFR2): 2.36 eV, indirect, from Γ to a point near k = (0, 0.5, 0.41). The least direct gap is 2.37 eV, at Γ. Here k is in the reciprocal axes of the conventional cell."]}, "run_times": {"this_calculation": ["The learned potential PET-MAD, first guess at the structure, which DFT may not use (32 atoms): 11 s on 4 vCPUs (Intel Xeon).", "VASP, OFR2 single point (32 atoms, 12 k-points, spin-polarised, light settings): 12 min on 4 vCPUs (AMD EPYC).", "VASP, OFR2 single point (32 atoms, 36 k-points): 5.5 min on 16 vCPUs (AMD EPYC).", "The learned potential PET-OMat, finite-difference Hessian to precondition DFT's relaxation (32 atoms): 9 s on 4 vCPUs (Intel Xeon).", "VASP, OFR2 relaxation (32 atoms, 12 k-points, 13 steps): 28 min on 16 vCPUs (AMD EPYC).", "VASP, OFR2 single point with band energies (32 atoms, 24 k-points, bands at 67 k-points): 13 min on 16 vCPUs (AMD EPYC).", "Together these used 13 vCPU-hours."]}}